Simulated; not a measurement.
{"formula": "ScTiAg", "space_group": "P4/nmm", "property": "magnetic ordering temperature, exchange couplings and magnons", "method": {"name": "r²SCAN linear response, with a classical Monte Carlo", "program": "The DFT code and UppASD 6.0.2"}, "notes": ["The spins are turned slightly, with all the electrons free to relax, and the energy is mapped on E = −Σ J e·e over pairs of unit vectors, so a positive J favours parallel spins.", "The Curie–Weiss temperature is much rougher than an ordering temperature, and can have the wrong sign where couplings compete.", "A coupling's neighbours are the number of such pairs that an atom of its first site has, on average.", "The remaining notes are on the crystal's structure and ground state.", "r²SCAN can give a metal moments that are too large, or that the real one lacks, and can choose the wrong order."], "caution": "Some of these results are doubtful; see the notes after them.", "structure": {"origin_choice": 2, "cell": {"a": 3.508, "c": 9.432}, "sites": [["Sc", "2c", 0.25, 0.25, 0.2405], ["Ti", "2c", 0.25, 0.25, 0.5627], ["Ag", "2c", 0.25, 0.25, 0.918]], "relaxed_in": "r²SCAN", "starting_structure": "a calculated one from the Alexandria database"}, "values": {"neel_temperature_K": 110, "mean_field_temperature_K": 230, "curie_weiss_temperature_K": 98, "model_keeps_the_order": true, "magnon_bandwidth_meV": 203, "fastest_magnon_speed_km_per_s": 73, "mean_spins_with_what_they_induce_μB": {"Ti": 1.02}, "chief_couplings": [{"pair": "Ti–Ti", "distance_Å": 2.75, "neighbours": 2, "spins": "parallel", "J_meV": 21.3}, {"pair": "Ti–Ti", "distance_Å": 2.75, "neighbours": 2, "spins": "opposed", "J_meV": 12.6}, {"pair": "Ti–Ti", "distance_Å": 3.51, "neighbours": 4, "spins": "opposed", "J_meV": -12.5}, {"pair": "Ti–Ti", "distance_Å": 4.96, "neighbours": 2, "spins": "parallel", "J_meV": 3.8}, {"pair": "Ti–Ti", "distance_Å": 4.96, "neighbours": 2, "spins": "parallel", "J_meV": -1.2}, {"pair": "Ti–Ti", "distance_Å": 5.67, "neighbours": 4, "spins": "opposed", "J_meV": -1.9}, {"pair": "Ti–Ti", "distance_Å": 5.67, "neighbours": 4, "spins": "parallel", "J_meV": -1.1}, {"pair": "Ti–Ti", "distance_Å": 7.02, "neighbours": 4, "spins": "parallel", "J_meV": 1.0}, {"pair": "Ti–Ti", "distance_Å": 9.94, "neighbours": 4, "spins": "opposed", "J_meV": 0.28}, {"pair": "Ti–Ti", "distance_Å": 9.94, "neighbours": 4, "spins": "parallel", "J_meV": 0.12}]}, "ground_state": {"method": "r²SCAN", "program": "dft", "energy_above_hull_meV_per_atom": 60, "magnetic_order": "antiferromagnetic"}, "notes_on_the_results": {"notes": ["In this calculation it is a metal.", "All of one atom's couplings add up to: Ti +75.6 meV. In such a sum each counts as positive where it favours this order. The model fades them out between 12 and 24 Å, and each sum is of the faded ones, though the chief couplings are given whole. Pairs that the crystal's symmetry relates have different couplings in this order, which no Heisenberg model on a rigid lattice would give. One cause may be that the order strains the cell, so that the pairs' lengths differ from those listed by up to 0.02 Å. The couplings are therefore averaged, and then add up to: Ti +59.4 meV. In the model, parallel spins lie 17 meV per spin above this order, with the structure held.", "In the model this order is stable against every small turn, so no spiral, canting or other order lies lower. That is for the averaged couplings. With those that were calculated, a small turn lowers this order's energy.", "In one direction its order has next to no stiffness, since its layers or chains are hardly coupled or since couplings cancel, and a lone layer or chain of such spins never quite orders. So the Monte Carlo's figure is only an estimate: the temperature at which the order spreads across the finite sample that was simulated, or across one of its layers. Whether and where the real crystal orders would depend on its anisotropy and on quantum fluctuations, which are left out. Couplings that oppose this order cancel 46% of those that favour it. The Monte Carlo's figure is sensitive to errors in that share.", "The magnons are from linear spin-wave theory without anisotropy. The lowest branch's long waves travel at up to 34 km/s. Another branch, with little or no gap, reaches 73 km/s, by the same theory in our own scripts. The second is taken as the magnons' speed. The higher magnons would be broadened by the electrons' spin flips. The model holds these small moments at a fixed size, so its magnons may be far off.", "The response is on a k-mesh of 432 points, with a smearing of 0.1 eV.", "Moments this small change their size as they turn, which the model leaves out, so the temperatures may be wrong by a factor of two or more.", "A metal's distant couplings converge slowly. In our test on 142 metals of up to 16 atoms, by the force theorem, a k-mesh 1.5 times as fine, with the couplings faded out by 36 Å, changed the mean-field temperature by a median 1%. It changed those stiffnesses and magnon speeds that we would give as values by a median 3%, and one in ten by over 14%, and it reversed the order's stability against small turns in 9 of the metals.", "The remaining notes are on the crystal's structure and ground state.", "In its magnetic order, a distortion strains the crystal by up to 0.3%, which is averaged out in the structure that is given."]}, "run_times": {"this_property": ["r²SCAN single point (12 atoms, 64 k-points, spin-polarised, light settings): 19 s on 4 vCPUs (AMD EPYC).", "r²SCAN single point with exchange couplings (12 atoms, 432 k-points, spin-polarised): 7.7 min on 16 vCPUs (Intel Xeon).", "UppASD, classical Heisenberg Monte Carlo temperature scan with the model's ground state and spin waves (4 spins and 2,016 couplings per cell, supercells of some thousands of spins): 12 min on 2 vCPUs (AMD EPYC).", "Together these used 2.5 vCPU-hours."]}}